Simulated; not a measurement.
{"formula": "C8H12BGaIN4S2", "space_group": "C2/m", "property": "orbital make-up of the electronic states", "method": {"name": "r²SCAN+rVV10, with Löwdin's projections of the states", "program": "our DFT code", "known_error": "In our tests on 61 crystals, our DFT code and VASP agreed within 0.05 eV on a centre and 1 point on a share nine times in ten, but another choice of orbitals often changes a share by 10 to 60% of itself, and typically moves a centre by 0.1 eV, or by 0.3 for an early metal's d and 0.7 for a metal's p."}, "notes": ["Our DFT code projects the states on free atoms' orbitals, made orthogonal by Löwdin's method, and our own script averages over energy, so counts and shares are approximate.", "A shell's centre is the mean energy of the middle 80% of its filled states, over all its element's atoms, and its marks are the means around their 10% and 90% points. Its count includes its share of the bonds, so a formally empty shell has one too.", "Energies are from the valence-band top, and states are counted down to −12 eV, or −17 for Ga 4s. A shell may have gaps between its marks, so its centre is a mean and needn't be a level. Weight in a distant band can pull a mark far out, and the centre too.", "The shares of the highest filled and the lowest empty state are means over any states that are degenerate with them. Those within 0.3 eV can differ, since a flatter band nearby can outweigh that state.", "The rest of the states lies in shells that aren't named, such as most elements' outer s, or in no orbital, as between the atoms.", "These states are calculated without spin–orbit coupling, which would split I 5p.", "The remaining notes are on the crystal's structure and ground state.", "In a crystal of molecules, the gap in r²SCAN+rVV10 was typically 35 to 45% narrower than by G₀W₀ in our tests."], "caution": "Some of these results are doubtful; see the notes after them.", "values": {"filled_shells": {"Ga 4s": {"electrons_per_atom": 1.1, "centre_eV": -6.22, "lower_mark_eV": -11.9, "upper_mark_eV": -1.6}, "Ga 4p": {"electrons_per_atom": 1.6, "centre_eV": -3.34, "lower_mark_eV": -9.7, "upper_mark_eV": -0.5}, "B 2p": {"electrons_per_atom": 2.1, "centre_eV": -3.64, "lower_mark_eV": -7.3, "upper_mark_eV": -2.1}, "C 2p": {"electrons_per_atom": 2.7, "centre_eV": -5.7, "lower_mark_eV": -9.7, "upper_mark_eV": -1.4}, "N 2p": {"electrons_per_atom": 3.3, "centre_eV": -6.25, "lower_mark_eV": -10.9, "upper_mark_eV": -2.1}, "H 1s": {"electrons_per_atom": 0.7, "centre_eV": -5.72, "lower_mark_eV": -9.6, "upper_mark_eV": -2.4}, "S 3p": {"electrons_per_atom": 4.3, "centre_eV": -2.5, "lower_mark_eV": -6.1, "upper_mark_eV": -0.5}, "I 5p": {"electrons_per_atom": 5.4, "centre_eV": -1.42, "lower_mark_eV": -3.0, "upper_mark_eV": -0.7}}, "shares_within_0.3_eV_of_the_valence_band_top_percent": {"S 3p": 42, "C 2p": 16, "Ga 4p": 15, "I 5p": 13, "N 2p": 7, "Ga 4s": 5, "H 1s": 1, "the rest": 2}, "shares_within_0.3_eV_of_the_conduction_band_bottom_percent": {"Ga 4s": 25, "C 2p": 21, "N 2p": 18, "I 5p": 11, "S 3p": 6, "H 1s": 4, "Ga 4p": 3, "the rest": 11}, "shares_of_the_highest_filled_state_percent": {"S 3p": 41, "C 2p": 15, "Ga 4p": 15, "I 5p": 14, "N 2p": 7, "Ga 4s": 5, "H 1s": 1, "the rest": 2}, "shares_of_the_lowest_empty_state_percent": {"Ga 4s": 25, "C 2p": 21, "N 2p": 18, "I 5p": 9, "S 3p": 7, "H 1s": 5, "Ga 4p": 2, "the rest": 12}}, "structure": {"cell": {"a": 12.106, "b": 11.786, "c": 11.048, "beta": 121.26}, "sites": [["Ga", "4i", 0.115, 0, 0.0488], ["B", "4i", 0.278, 0, 0.4619], ["C", "8j", 0.0148, 0.3372, 0.1671], ["C", "8j", 0.0543, 0.2418, 0.388], ["C", "8j", 0.1248, 0.1511, 0.4658], ["C", "8j", 0.1579, 0.1701, 0.2887], ["N", "8j", 0.0757, 0.2526, 0.2785], ["N", "8j", 0.1891, 0.1071, 0.404], ["H", "4i", 0.3263, 0, 0.5892], ["H", "4i", 0.3549, 0, 0.424], ["H", "8j", -0.0093, 0.2997, 0.3979], ["H", "8j", -0.032, 0.3988, 0.1991], ["H", "8j", 0.0876, 0.379, 0.1528], ["H", "8j", 0.0574, 0.2969, 0.9316], ["H", "8j", 0.1354, 0.1147, 0.5608], ["S", "8j", 0.2191, 0.1613, 0.1783], ["I", "4i", 0.1888, 0, 0.8652]], "relaxed_in": "r²SCAN+rVV10", "starting_structure": "a measured one from the Crystallography Open Database"}, "ground_state": {"method": "r²SCAN+rVV10", "program": "our DFT code", "energy_above_hull_meV_per_atom": 263, "magnetic_order": "none"}, "notes_on_the_results": {"notes": ["What a shell has below the lowest energy that is counted, as in the 2s bands of N, O and F, is left out, so its count can be short. That limit may run through a band here, so the marks and centres of N 2p may depend on it."]}, "run_times": {"this_property": ["Our DFT code, r²SCAN+rVV10 single point with density of states (58 atoms, 48 k-points, 294-point k-mesh for the density of states): 2.4 min on 16 vCPUs (Intel Xeon)."]}}